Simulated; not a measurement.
{"formula": "CuIn2S3Cl", "space_group": "R-3m", "property": "refractive index and optical absorption", "method": {"name": "r²SCAN by independent particles, moved to HSE06's gap, without excitons, local fields, phonons or spin–orbit coupling", "program": "dft", "known_error": "In our tests on 54 crystals with direct gaps over 1.2 eV, it missed the refractive index measured below the gap by 3% on average, while Abbe numbers were about a quarter too high, and absorption near the edge was often only half the measured."}, "notes": ["The onsets share the error of HSE06's gap. In our tests on 80 compounds of Cu or Ag, HSE06 missed the measured gap by 0.35 eV on average, and was usually too narrow.", "The remaining notes are on the crystal's structure and ground state.", "r²SCAN puts Cu's and Ag's filled d levels too high, so such a compound's gap is typically 0.6 to 1.1 eV too narrow, and can close."], "caution": "Some of these results are doubtful; see the notes after them.", "values": {"refractive_index_at_long_wavelengths": 2.52, "electronic_permittivity": 6.34, "refractive_index_at_589_nm": 2.72, "refractive_index_at_589_nm_by_polarisation": {"across c": 2.78, "along c": 2.6}, "birefringence_at_long_wavelengths": 0.178, "birefringence_at_589_nm": 0.183, "abbe_number": null, "onset_of_direct_absorption_at_1_per_μm_eV": 1.55, "onset_above_band_gap_eV": 0.13, "onset_of_direct_absorption_at_10_per_μm_eV": 2.88, "direct_absorption_at_589_nm_per_μm": 1.6, "efficiency_of_an_ideal_solar_cell_0.5_μm_thick_by_direct_absorption_percent": 25.1}, "structure": {"cell": {"a": 7.5, "c": 18.723}, "sites": [["Cu", "6c", 0, 0, 0.418], ["In", "3a", 0, 0, 0], ["In", "9d", 0.5, 0, 0.5], ["S", "18h", 0.1595, 0.8405, 0.0887], ["Cl", "6c", 0, 0, 0.2549]], "relaxed_in": "r²SCAN", "starting_structure": "a calculated one, made by putting other elements into a structure from the Materials Project or the Crystallography Open Database and relaxing it with the learned potential PET-OMat"}, "ground_state": {"method": "r²SCAN", "program": "dft", "energy_above_hull_meV_per_atom": 16, "magnetic_order": "none"}, "notes_on_the_results": {"notes": ["Every transition is moved up by 0.74 eV, which makes the least direct gap 1.46 eV, as in HSE06. The band gap in HSE06 is 1.42 eV, and without phonons nothing is absorbed between the two.", "The transition across r²SCAN's least direct gap, at Γ, is forbidden or nearly so: its Kane energy 2|p|²/m is under 0.01 eV. The first transition at that point whose mean Kane energy is 1 eV or more lies 0.05 eV higher.", "Some polarisation reaches 1 per μm at 1.53 eV, and at 2.22 eV all of them do, a spread of 0.68 eV. By axis, it is first reached at 1.53 eV across c and 2.22 eV along c.", "Up to 8 eV, the mean ε₂, smoothed by 0.1 eV, has peaks of 4.8 at 4.3 eV and 8.2 at 5.8 eV.", "Light of 589 nm lies above the direct gap, so the index there is the real part of a complex one, which we haven't tested and which can change fast with the wavelength. The mean index rises by 0.1832 from 656 to 486 nm, for an Abbe number of 9.4, which doesn't count, since the crystal absorbs at or near those wavelengths.", "Sunlight (AM1.5G) offers 31.9 mA/cm² above the band gap of 1.42 eV, of which a film 500 nm thick on a mirror, with no reflection at its front, absorbs 24.4. With only the radiative loss of a perfect absorber with that gap, a film's efficiency would be 25.1%. That is as uncertain as the absorption near the edge.", "The shift exceeds the gap that it corrects, so the strength of the absorption near the edge is uncertain."]}, "run_times": {"this_property": ["HSE06 single point (14 atoms, 4×4×4 k-mesh): 21 s on 16 vCPUs (AMD EPYC).", "r²SCAN single point with independent-particle optics (14 atoms, 5×5×5 k-mesh, 128 bands, k·p interpolation between the k-points): 95 s on 4 vCPUs (Intel Xeon).", "r²SCAN single point with independent-particle optics (14 atoms, 5×5×5 k-mesh, 1 k-point for the optics, 21 empty bands): 32 s on 4 vCPUs (Intel Xeon).", "Together these used 14 vCPU-minutes."]}}